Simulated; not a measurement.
{"formula": "Cs4La3PaSe8", "space_group": "R-3m", "property": "orbital make-up of the electronic states", "method": {"name": "r²SCAN+rVV10, with Löwdin's projections of the states", "program": "our DFT code", "known_error": "In our tests on 61 crystals, our DFT code and VASP agreed within 0.05 eV on a centre and 1 point on a share nine times in ten, but another choice of orbitals often changes a share by 10 to 60% of itself, and typically moves a centre by 0.1 eV, or by 0.3 for an early metal's d and 0.7 for a metal's p."}, "notes": ["Our DFT code projects the states on free atoms' orbitals, made orthogonal by Löwdin's method, and our own script averages over energy, so counts and shares are approximate.", "A shell's centre is the mean energy of the middle 80% of its filled states, over all its element's atoms, and its marks are the means around their 10% and 90% points. Its count includes its share of the bonds, so a formally empty shell has one too.", "Energies are from the Fermi level, and states are counted down to −12 eV, or −17 for Cs 5p, La 5d, Pa 6d and Se 4p. A shell may have gaps between its marks, so its centre is a mean and needn't be a level. Weight in a distant band can pull a mark far out, and the centre too.", "In reality the 5f states of Pa are much changed by spin–orbit coupling and by correlation, which are left out, so their figures are only a rough guide.", "Densities of states are of both spins, and are converged to about 5%, except beside narrow peaks and in dips. Those at the Fermi level are averaged over about 0.1 eV, so beside a steep edge they take in its tail.", "The empty d shell of Cs isn't projected on, though those of Ca, Sr and Ba are. So the other atoms' figures take in part of that weight, and can read up to about a fifth higher than they would beside one of those three.", "The rest of the states lies in shells that aren't named, such as most elements' outer s, or in no orbital, as between the atoms. Most metals' empty p shells aren't projected on, so their neighbours' counts and shares take in part of that weight.", "The d shells of La and Pa are wide enough to take in part of the neighbours' states, so their weight in the filled states and at the Fermi level can be too high.", "The f shell of La is empty in the free atom, so its count is mixed in from other states, and its weight in the filled states and at the Fermi level depends much on the projection.", "These states are calculated without spin–orbit coupling, which would split Cs 5p and Se 4p.", "The remaining notes are on the crystal's structure and ground state.", "Few compounds of Pa have been made, so a missing competing phase is likelier than usual.", "A partly filled 5f shell has several states in r²SCAN, and a calculation can end in one that is up to 0.1 eV per atom above the lowest, with another gap and another ranking of the magnetic orders.", "r²SCAN+rVV10 can give a metal moments that are too large, or that the real one lacks, and can choose the wrong order."], "caution": "The crystal's structure or ground state is in some doubt; see the notes after the results.", "structure": {"cell": {"a": 8.815, "c": 24.991}, "sites": [["Cs", "3a", 0, 0, 0], ["Cs", "9e", 0.5, 0, 0], ["La", "9d", 0.5, 0, 0.5], ["Pa", "3b", 0, 0, 0.5], ["Se", "6c", 0, 0, 0.2318], ["Se", "18h", 0.1618, 0.8382, 0.5641]], "relaxed_in": "r²SCAN+rVV10", "starting_structure": "a calculated one from the Alexandria database"}, "values": {"filled_shells": {"Cs 5p": {"electrons_per_atom": 6.0, "centre_eV": -10.38, "lower_mark_eV": -10.8, "upper_mark_eV": -10.2}, "La 5d": {"electrons_per_atom": 1.8, "centre_eV": null, "lower_mark_eV": null, "upper_mark_eV": -2.4}, "La 4f": {"electrons_per_atom": 0.2, "centre_eV": -3.11, "lower_mark_eV": -4.0, "upper_mark_eV": -2.5}, "Pa 6d": {"electrons_per_atom": 2.2, "centre_eV": null, "lower_mark_eV": null, "upper_mark_eV": -3.1}, "Pa 5f": {"electrons_per_atom": 1.9, "centre_eV": -1.08, "lower_mark_eV": -3.4, "upper_mark_eV": 0.0}, "Se 4p": {"electrons_per_atom": 4.8, "centre_eV": -3.65, "lower_mark_eV": -4.6, "upper_mark_eV": -2.9}}, "states_at_the_fermi_level_per_eV_per_atom": 0.4, "mean_states_per_eV_per_atom_in_ranges_from_the_fermi_level": {"−1.5 to 0 eV": 0.082, "−0.3 to 0 eV": 0.2, "0 to 0.3 eV": 0.43, "0 to 1.5 eV": 2.07}, "shares_at_the_fermi_level_percent": {"Pa 5f": 39, "La 5d": 32, "Pa 6d": 9, "Se 4p": 5, "La 4f": 2, "the rest": 14}, "states_at_the_fermi_level_per_eV_per_atom_of_its_element": {"La 5d": 0.67, "La 4f": 0.041, "Pa 6d": 0.59, "Pa 5f": 2.44, "Se 4p": 0.038}}, "ground_state": {"method": "r²SCAN+rVV10", "program": "our DFT code", "energy_above_hull_meV_per_atom": 12, "magnetic_order": "antiferromagnetic", "kind_of_order_is_decided_in_this_method": false}, "notes_on_the_results": {"notes": ["Part of La 5d lies far down, among the s bands, which pull its lower mark down to −11.8 eV, and can pull its centre too, which comes out at −4.47 eV, so neither is given as a value.", "Part of Pa 6d lies far down, among the s bands, which pull its lower mark down to −13.8 eV, and can pull its centre too, which comes out at −5.14 eV, so neither is given as a value.", "Within 1.5 eV of the Fermi level the density of states, per eV and atom and averaged over about 0.1 eV, is highest (6.99) at +1.40 eV. Unaveraged, it is under 0.002, as in a gap or a very light band, from about −2.62 to −0.52 eV.", "The remaining notes are on the crystal's structure and ground state.", "The ground state's moments on protactinium are the spins alone, without the orbital moments that spin–orbit coupling brings. The real moments on protactinium, and their order, may be quite different, or they may vanish.", "The magnetic order is undecided, since the lowest states are too close to rank with confidence.", "The ground state's Fermi level lies about 0.5 eV above a gap of about 2.1 eV, with 4 electrons between them for every 32 atoms. r²SCAN puts the filled 5f levels of protactinium too high and the empty ones too low, which can close a gap."]}, "run_times": {"this_property": ["Our DFT code, r²SCAN+rVV10 single point with density of states (32 atoms, 5×5×5 k-mesh, 9×9×9 k-mesh for the density of states, spin-polarised): 39 min on 32 vCPUs (Intel Xeon)."]}}